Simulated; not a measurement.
{"formula": "Cs3SrNp2O9", "space_group": "P3m1", "property": "magnetic ground state among collinear orders", "method": {"name": "r²SCAN+U (U = 1 eV on Np)", "program": "dft", "known_error": "Our tests don't give its error for the magnetic order of a compound of Np or Pu, and it can choose the wrong order, or give one to a crystal that really has none."}, "notes": ["The moments are spins alone, and a site's is that within a sphere whose radius is about 0.4 of its atom's shortest bond.", "A label such as Np2 counts that element's sites, in the structure's order.", "The values with spin–orbit coupling rest on a further run, with no atom moved and the spins started along c. All the others leave it out. A small change in an actinide's spin doesn't show that the coupling matters little.", "The moments on neptunium are the spins alone, without the orbital moment, which opposes the spin and is usually as large or larger. The real moments on neptunium, and their order, may be quite different, or they may vanish.", "With spin–orbit coupling a gap in r²SCAN+U is usually too narrow, so it needn't be nearer the real one than the gap without.", "With a U, an order of the f orbitals can distort a crystal far more than it really does."], "caution": "Some of these results are doubtful; see the notes after them.", "values": {"magnetic_order": "ferromagnetic", "kind_of_order_is_decided_in_this_method": false, "net_moment_μB_per_formula_unit": 1.0, "magnetisation_T": 0.044, "site_moments_μB": {"Np2": 1.04, "Np1": -0.04, "O3": -0.07}, "with_spin_orbit": {"sizes_of_spin_moments_μB": {"Np": {"from": 0.04, "to": 0.96}}, "net_spin_moment_μB_per_formula_unit": 0.94}, "without_it_on_the_same_k_points": {"sizes_of_spin_moments_μB": {"Np": {"from": 0.04, "to": 1.04}}, "net_spin_moment_μB_per_formula_unit": 1.0}, "list_of_orders": [{"order": "parallel spins", "energy_meV_per_magnetic_atom": 0}, {"order": "spins opposed in none of the Np2–Np2 pairs at 6.31 Å and all at 7.75 Å", "energy_meV_per_magnetic_atom": 0.0}, {"order": "spins opposed in 2/3 of the Np2–Np2 pairs at 6.31 Å and all at 7.75 Å", "energy_meV_per_magnetic_atom": 0.1}, {"order": "spins opposed in 2/3 of the Np2–Np2 pairs at 6.31 Å and none at 7.75 Å", "energy_meV_per_magnetic_atom": 0.1}]}, "structure": {"cell": {"a": 6.306, "c": 7.75}, "sites": [["Cs", "1a", 0, 0, 0], ["Cs", "1b", "1/3", "2/3", 0.3422], ["Cs", "1c", "2/3", "1/3", 0.657], ["Sr", "1a", 0, 0, 0.4963], ["Np", "1b", "1/3", "2/3", 0.8458], ["Np", "1c", "2/3", "1/3", 0.1565], ["O", "3d", 0.1872, 0.8128, 0.6978], ["O", "3d", 0.4944, 0.5056, 0.9963], ["O", "3d", 0.8142, 0.1858, 0.3031]], "relaxed_in": "r²SCAN+U (U = 1 eV on Np)", "starting_structure": "a calculated one from the Alexandria database"}, "ground_state": {"method": "r²SCAN+U", "program": "dft", "energy_above_hull_meV_per_atom": 83}, "notes_on_the_results": {"notes": ["By their coarse meshes of k-points, the list's energies can be several meV off.", "The lowest orders that were compared lie within 1 meV per magnetic atom of each other, so in this method the crystal would order only below about 10 K, if at all, unless other pairs of spins couple more strongly.", "The crystal's relaxation began in space group P-3m1 with 15 atoms in the primitive cell, and didn't keep that symmetry.", "The magnetic order is undecided, since the lowest states are too close to rank with confidence. One of them has opposed spins and no net moment, and the values are for another.", "This is the lowest state found from five collinear starts. The list's distances and energies, per magnetic atom, are from rougher runs with fewer k-points, on the structure relaxed from parallel spins. With the full k-points, and relaxed only where that promised a gain, the best other state lies within 0.1 meV per magnetic atom of it. The list leaves out the state without moments, which lies at +934. The atoms that count as magnetic here are half of the Np.", "The electrons with a U may settle in several states, and this is the lowest that a search found in this cell. The orbitals with a U have less symmetry than the starting structure, and the atoms were free to follow. A run that starts from free atoms' orbitals, with high parallel spins, ends instead in a metal. That lies 17 meV per atom above the lowest state that a search of the orbitals finds, with both on a starting guess that a learned potential had relaxed and DFT hadn't."]}}